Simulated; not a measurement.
{"material": "amorphous Ti₆₁Hf₃₉ oxide", "nominal_atomic_percent": {"Hf": 13.0, "O": 66.67, "Ti": 20.33}, "how_its_cells_were_made": "The learned potential PET-MAD-S 1.6 cooled 6 melts of about 100 atoms (starting temperature 3800 to 4100 K) at 83 to 91 K/ps, with its pressure corrected to DFT's, to 45% of their starting temperature, and then to 300 K in a few ps. VASP, in r²SCAN+rVV10 without spin, then relaxed each glass's atoms and volume at 0 K. Springs kept the hot anions from pairing. So fast a quench leaves more disorder than a real glass has, and the composition may really crystallise or unmix.", "cell": "Number 5 of 6. One cell's values scatter about the glass's.", "atoms_in_the_cell": {"Hf": 13, "O": 66, "Ti": 20}, "structure": {"method": "A learned potential's quench, last relaxed in r²SCAN+rVV10 by our DFT code.", "cubic_cell_side_angstrom": 10.553, "positions_angstrom": {"Hf": [[7.71, 6.62, 5.0], [1.99, 3.1, 6.19], [4.93, 4.12, 4.92], [7.08, 5.09, 7.78], [4.39, 2.92, 8.89], [0.38, 7.72, 4.36], [6.86, 7.9, 9.73], [3.49, 5.99, 7.33], [6.18, 0.74, 3.36], [2.92, 0.63, 1.37], [9.18, 10.29, 5.88], [2.22, 10.37, 4.3], [10.14, 2.37, 1.25]], "O": [[1.83, 5.2, 6.41], [4.33, 9.98, 4.66], [3.41, 1.56, 10.14], [4.77, 1.19, 7.76], [2.71, 3.78, 1.72], [10.18, 1.53, 5.92], [8.69, 3.92, 8.76], [7.45, 5.93, 9.69], [3.13, 9.31, 10.55], [5.42, 7.99, 0.63], [5.49, 9.14, 8.73], [10.49, 1.45, 8.62], [7.5, 7.71, 7.64], [0.34, 7.09, 6.34], [6.82, 9.46, 3.0], [0.34, 9.78, 4.87], [9.78, 1.62, 2.95], [7.73, 9.75, 9.46], [5.39, 3.61, 0.24], [5.42, 6.41, 7.97], [8.83, 5.81, 6.7], [7.43, 6.46, 2.99], [5.18, 4.55, 2.97], [8.77, 1.41, 0.04], [2.38, 2.57, 8.12], [0.19, 3.74, 7.23], [6.15, 3.51, 8.2], [1.09, 1.35, 0.43], [8.54, 3.88, 0.84], [8.19, 3.79, 3.59], [6.19, 1.41, 9.8], [2.76, 1.14, 5.8], [1.92, 10.13, 8.44], [10.5, 9.41, 10.23], [10.24, 8.4, 2.56], [2.7, 9.37, 2.39], [9.78, 9.41, 7.65], [2.23, 7.06, 8.71], [2.98, 3.6, 4.44], [0.56, 4.74, 10.08], [9.78, 6.96, 9.15], [1.96, 1.23, 3.01], [7.02, 1.93, 2.02], [6.5, 5.15, 5.73], [7.97, 0.89, 4.66], [0.06, 4.1, 2.26], [5.41, 2.01, 4.9], [0.44, 3.71, 4.75], [8.19, 0.89, 7.7], [4.66, 0.87, 2.17], [8.35, 3.27, 6.12], [9.51, 6.17, 1.12], [3.34, 4.81, 9.18], [2.33, 8.25, 4.62], [4.66, 7.65, 2.9], [7.98, 8.15, 0.88], [6.05, 7.8, 5.22], [3.5, 6.15, 0.9], [3.99, 3.88, 6.8], [9.63, 5.96, 4.24], [3.9, 8.02, 6.71], [4.04, 6.0, 5.22], [6.17, 10.12, 6.53], [8.85, 8.3, 5.33], [1.55, 6.07, 3.49], [1.4, 7.43, 0.52]], "Ti": [[7.08, 2.53, 0.4], [9.97, 7.96, 0.92], [1.72, 8.71, 9.52], [6.42, 0.24, 8.38], [2.04, 5.77, 10.13], [9.12, 2.38, 4.51], [9.34, 0.09, 9.3], [10.55, 5.14, 6.01], [4.31, 4.51, 1.44], [1.76, 1.26, 9.16], [3.52, 8.01, 1.36], [4.62, 0.74, 5.98], [5.68, 8.28, 7.03], [1.66, 4.34, 3.27], [9.25, 5.22, 10.02], [8.97, 5.03, 2.62], [6.56, 7.94, 2.19], [9.46, 7.6, 7.48], [4.11, 7.74, 4.7], [9.26, 2.6, 7.49]]}}, "density": {"method": "The volume that VASP's r²SCAN+rVV10 gave after the learned potential's quench.", "known_error": "It was 4% from the measured density (root mean square) in 45 oxide glasses and dense films.", "g_per_cm3": 6.12}, "thermal_conductivity": {"method": "Calculated by the harmonic theory of Allen and Feldman, in r²SCAN+rVV10 without spin, by our plane-wave PAW DFT code. That relaxed the cell's atoms again at its volume, to 0.003 eV/Å, and found its force constants by perturbation theory, at 500 eV and Γ. They were interpolated to 4×4×4 wavevectors, with the long-ranged forces of the Born charges. A mode's diffusivity sums its couplings to the others by the heat flux, and we gave that sum's delta function a Gaussian's standard deviation of 1.2 meV, which is four spacings of the lower half of the modes. The modes have Bose–Einstein statistics, and the structure is frozen at every temperature. Anharmonicity, the long free paths of sound waves, any electrons' heat and a film's interfaces are left out.", "known_error": "It usually reads low, and it failed its check on films. For about 55 bulk oxide glasses at room temperature, it gave a median 0.8 of the measured value, and 0.65 to 1.1 for eight in ten. About a quarter of those were measured as diffusivities, which we multiplied by our own heat capacities. For 19 oxide and nitride films the median was 0.8 too, but that range was 0.5 to 1.6, and it predicted the changes between one laboratory's films no better than assuming none. In–Zn and In–Ga–Zn oxides read 0.45 to 0.75, and no oxide of Hf or Zr could be checked. Other temperatures are nearly unchecked, and the cold values can be much lower still, as Si₃N₄'s was at 100 K.", "at_300_k_w_per_m_k": 0.902, "along_x_y_and_z_at_300_k_w_per_m_k": [0.908, 0.903, 0.895], "by_temperature_w_per_m_k": {"100 K": 0.38, "150 K": 0.57, "200 K": 0.717, "250 K": 0.824, "300 K": 0.902, "400 K": 1.0, "500 K": 1.06, "600 K": 1.09}}, "dielectric_response": {"method": "Perturbation theory in r²SCAN+rVV10 by our DFT code, on a shifted 2×2×2 mesh, with the ions' part from the harmonic modes at Γ. One soft mode can dominate that part in a cell.", "known_error": "These weren't themselves checked against measurements. In 356 oxide cells both constants were a median 2% above those of a method in VASP, whose static constant erred by about 25% against measured oxides. That one was 1.6 to 1.8 times too high for five of nine films with much La or Zr, and only 0.4 to 0.6 of the four highest measured constants, those of Nb₂O₅, SrTa₂O₆, LaLuO₃ and a bismuth borate.", "electronic_dielectric_constant": 4.97, "static_dielectric_constant": 26.5, "mean_born_charges_e": {"Hf": 5.29, "O": -2.56, "Ti": 5.02}}, "run_times": ["r²SCAN+rVV10 relaxation, perturbation theory with a field and Allen–Feldman sums in our DFT code (99 atoms): 630 s on 16 vCPUs (AMD EPYC)."]}